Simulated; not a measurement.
{"formula": "BaSrAg2Te2F2", "space_group": "P4mm", "property": "point defect", "of": {"defect": "Te vacancy", "site": ["Te", "1a", 0, 0, 0.8091]}, "method": {"name": "DD-RSH-CAM supercell at one k-point, with the atoms held where r²SCAN left them after a search in PBEsol, and corrected for its size", "program": "VASP 6.6.1, with our DFT code for the band gap and the permittivities, and pydefect 0.10.1 for the correction", "known_error": "Seven anion vacancies' levels were 0.2 eV from measured ones on average."}, "notes": ["VASP then ran DD-RSH-CAM on seven of the defect's structures and on the perfect cell, with the atoms held. Those are the states that were stable in r²SCAN or might become so, and the hybrid hasn't tested any other charge. The valence-band top is the perfect cell's highest level, moved by r²SCAN's step from its k-point to the true top, and the gap of 2.9 eV is DD-RSH-CAM's by our DFT code. These values leave out spin–orbit coupling, which narrows the ground state's gap by 0.20 eV. DD-RSH-CAM's share of exact exchange falls from 100% at short range to 18% at long range, which is the inverse of the crystal's electronic permittivity, and is half way between at 0.4 Å.", "Only the nearest neighbours are listed, so longer bonds may be left out.", "In our tests on seven alkali halides, DD-RSH-CAM's gap was within 0.45 eV of the measured one in five, and 0.8 and 1.3 eV too wide in the two fluorides. So this gap may be too wide, and levels may lie nearer one edge or both than is given.", "The remaining notes are on the crystal's structure and ground state.", "r²SCAN puts Cu's and Ag's filled d levels too high, so such a compound's gap is typically 0.6 to 1.1 eV too narrow, and can close.", "With spin–orbit coupling a gap in r²SCAN is usually too narrow, so it needn't be nearer the real one than the gap without."], "caution": "Some of these results are doubtful; see the notes after them.", "values": {"host_band_gap_eV": 2.86, "stable_charges": [2, 0, -1, -2], "further_charges_may_be_stable": true, "transition_levels": [{"charges": "+2/0", "above_valence_band_eV": 1.02, "below_conduction_band_eV": 1.85}, {"charges": "0/-1", "above_valence_band_eV": 2.44, "below_conduction_band_eV": 0.42}, {"charges": "-1/-2", "above_valence_band_eV": 2.68, "below_conduction_band_eV": 0.19}]}, "structure": {"cell": {"a": 4.439, "c": 9.715}, "sites": [["Ag", "2c", 0.5, 0, 0], ["Ba", "1a", 0, 0, 0.3634], ["Sr", "1b", 0.5, 0.5, 0.6436], ["Te", "1a", 0, 0, 0.8091], ["Te", "1b", 0.5, 0.5, 0.1925], ["F", "2c", 0.5, 0, 0.5159]], "relaxed_in": "r²SCAN", "starting_structure": "a calculated one from the Open Quantum Materials Database"}, "ground_state": {"method": "r²SCAN", "program": "our DFT code", "energy_above_hull_meV_per_atom": 7, "magnetic_order": "none"}, "notes_on_the_results": {"notes": ["Charges from +2 to −4 were calculated, in a supercell of 48 atoms whose images lie 9.9 Å apart. There, at one mean-value k-point, away from Γ, VASP relaxed 21 defect structures with PBEsol, and then, with r²SCAN, the best at each charge that the defect held. A relaxation stops, often at its first step in the second functional, once it is predicted to gain under 4 meV more in the first or 8 meV in the second, and that gain is counted. One that runs out of steps may have up to 50 meV left. The size correction (after Kumagai and Oba) uses a static permittivity of 13.2 to 13.9 by axis. Of two sites it is on the one that is lowest at a charge of +2, by 0.25 eV in PBEsol. Its other charges were started only there, and on another site its levels may differ.", "As the Fermi level rises through the gap, the defect's charge goes from +2 to 0, then −1, then −2. (+2/0) lies 1.02 eV above the valence-band top and 1.85 eV below the conduction-band bottom. It takes more than one electron at once, but there the charge +1 lies 0.03 eV higher, so near that a negative U isn't shown. (0/−1) lies 2.44 eV above the valence-band top and 0.42 eV below the conduction-band bottom. (−1/−2) lies 2.68 eV above the valence-band top and 0.19 eV below the conduction-band bottom.", "Counting from the valence-band top, the study from r²SCAN's energies, in HSE06's gap of 2.3 eV, has (+2/0) at 0.54 eV; (0/−1) at 1.99 eV; (−1/−2) at 2.15 eV. That puts (+2/0) 1.75 eV, (0/−1) 0.30 eV and (−1/−2) 0.13 eV below HSE06's conduction-band bottom.", "At a charge of +2, its 4 nearest Ag (at first 2.89 Å away) move about 0.55 Å outwards, and its 4 nearest Sr (at first 3.53 Å away) move about 0.1 Å outwards. At a charge of 0, its 4 nearest Ag (at first 2.89 Å away) move by up to 0.1 Å outwards and 0.9 Å inwards, and its 4 nearest Sr (at first 3.53 Å away) move about 0.05 Å outwards. At a charge of −1, with one unpaired electron and 55% of the atoms' spin on four Ag, one Ag atom nearby moves 1.3 Å towards the site, and then has 3 Ag at 2.76 Å, 1 Te at 2.94 Å and 2 Sr at 3.44 Å, while one other Ag atom moves 1.3 Å towards the site. At a charge of −2, one Ag atom nearby moves 1.6 Å towards the site, and then has 3 Ag at 2.75 to 2.93 Å, 3 Te at 2.77 to 3.01 Å and 1 Sr at 3.16 Å, while 2 other Ag atoms move 1.2 to 1.6 Å towards the site.", "That near the conduction-band bottom, and at so high a charge, (−1/−2) may not lie in the gap at all, given the error of the correction for the cell's size."]}, "run_times": {"this_property": ["Our DFT code, r²SCAN DFPT permittivity and Born charges with their ground state (8 atoms, 72 k-points, 200-point k-mesh for the density and further k-points of its own for the field's response): 92 s on 4 vCPUs (AMD EPYC).", "Our DFT code, RPA@r²SCAN dielectric matrix at one q-point with its ground state (8 atoms, 4 k-points, 799 empty bands, 150 eV screening cutoff): 16 s on 16 vCPUs (AMD EPYC).", "Our DFT code, DD-RSH-CAM single point (8 atoms, 75 k-points): 49 s on 16 vCPUs (Intel Xeon).", "Our DFT code, DD-RSH-CAM's screened stand-in single point with band energies (8 atoms, 75 k-points, bands at 1 k-point): 43 s on 16 vCPUs (AMD EPYC).", "Our DFT code, r²SCAN single point (8 atoms, 75 k-points): 8 s on 4 vCPUs (AMD EPYC).", "Our DFT code, HSE06 single point with band energies (8 atoms, 75 k-points, bands at 1 k-point): 39 s on 16 vCPUs (AMD EPYC).", "Our DFT code, r²SCAN single point with band energies (8 atoms, 147 k-points, bands at 4 k-points): 11 s on 4 vCPUs (AMD EPYC).", "Our DFT code, r²SCAN DFPT Γ-point phonons, permittivity and Born charges with their ground state (8 atoms, 72 k-points, 200-point k-mesh for the density and further k-points of its own for the field's response): 34 s on 16 vCPUs (AMD EPYC).", "pydefect, finite-size charge corrections, 30 runs: 2 to 3 s each on 4 vCPUs, summing to 70 s.", "Its runs, timed or not, include those on the perfect crystal, and the semilocal search for the defect's structures."]}}